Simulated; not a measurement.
{"formula": "C10H16Br4Se", "space_group": "C2/c", "property": "electric field gradients and quadrupole couplings", "method": {"name": "r²SCAN+rVV10", "program": "dft", "known_error": "In our tests on 74 crystals, 83 quadrupole couplings of various elements lay typically 10% from the measured ones, and within 25% four times in five, though small ones can be far off."}, "notes": ["The gradients are for atoms at rest. Vzz is the tensor's principal value of largest size. A coupling is the size of eQVzz/h, for the isotope's tabulated quadrupole moment Q (Stone, IAEA, INDC(NDS)-0833, 2021). A site's number counts its element's sites in the structure's order.", "Our tests had no ²H. Where water or a CH₃, NH₃ or NH₄ group turns, a measured coupling is an average, and can be far smaller.", "The remaining notes are on the crystal's structure and ground state.", "In a crystal of molecules, the gap in r²SCAN+rVV10 was typically 35 to 45% narrower than by G₀W₀ in our tests."], "caution": "Some of these results are doubtful; see the notes after them.", "structure": {"cell": {"a": 20.796, "b": 6.012, "c": 15.152, "beta": 132.64}, "sites": [["C", "8f", 0.0546, 0.0056, 0.2159], ["C", "8f", 0.0979, 0.215, 0.2957], ["C", "8f", 0.1263, 0.1098, 0.7303], ["C", "8f", 0.1806, 0.0823, 0.246], ["C", "8f", 0.1892, 0.2243, 0.3374], ["H", "8f", -0.0006, 0.0465, 0.1221], ["H", "8f", 0.0585, 0.3586, 0.2401], ["H", "8f", 0.1024, 0.2123, 0.3717], ["H", "8f", 0.1445, 0.1708, 0.161], ["H", "8f", 0.1661, 0.2175, 0.8091], ["H", "8f", 0.2101, 0.3942, 0.3428], ["H", "8f", 0.2377, 0.1493, 0.4262], ["H", "8f", 0.2431, 0.027, 0.2773], ["Se", "4e", 0, 0.7926, 0.25], ["Br", "8f", 0.0801, 0.3087, 0.5958], ["Br", "8f", 0.1419, 0.236, 0.9708]], "relaxed_in": "r²SCAN+rVV10", "starting_structure": "a measured one from the Crystallography Open Database"}, "values": {"sites": {"C1": {"Vzz_1e21_V_per_m2": 3.65, "asymmetry": 0.38}, "C2": {"Vzz_1e21_V_per_m2": 1.58, "asymmetry": 0.41}, "C3": {"Vzz_1e21_V_per_m2": 4.16, "asymmetry": 0.38}, "C4": {"Vzz_1e21_V_per_m2": 1.25, "asymmetry": 0.63}, "C5": {"Vzz_1e21_V_per_m2": 1.0, "asymmetry": 0.97}, "H1": {"Vzz_1e21_V_per_m2": 2.63, "asymmetry": 0.02, "isotope": "2H", "quadrupole_coupling_size_MHz": 0.181, "highest_NQR_line_MHz": 0.137}, "H2": {"Vzz_1e21_V_per_m2": 2.76, "asymmetry": 0.04, "isotope": "2H", "quadrupole_coupling_size_MHz": 0.191, "highest_NQR_line_MHz": 0.145}, "H3": {"Vzz_1e21_V_per_m2": 2.76, "asymmetry": 0.04, "isotope": "2H", "quadrupole_coupling_size_MHz": 0.19, "highest_NQR_line_MHz": 0.145}, "H4": {"Vzz_1e21_V_per_m2": 2.68, "asymmetry": 0.02, "isotope": "2H", "quadrupole_coupling_size_MHz": 0.185, "highest_NQR_line_MHz": 0.14}, "H5": {"Vzz_1e21_V_per_m2": 2.63, "asymmetry": 0.02, "isotope": "2H", "quadrupole_coupling_size_MHz": 0.182, "highest_NQR_line_MHz": 0.137}, "H6": {"Vzz_1e21_V_per_m2": 2.8, "asymmetry": 0.02, "isotope": "2H", "quadrupole_coupling_size_MHz": 0.194, "highest_NQR_line_MHz": 0.146}, "H7": {"Vzz_1e21_V_per_m2": 2.72, "asymmetry": 0.02, "isotope": "2H", "quadrupole_coupling_size_MHz": 0.188, "highest_NQR_line_MHz": 0.142}, "H8": {"Vzz_1e21_V_per_m2": 2.76, "asymmetry": 0.02, "isotope": "2H", "quadrupole_coupling_size_MHz": 0.191, "highest_NQR_line_MHz": 0.144}, "Se": {"Vzz_1e21_V_per_m2": 35.4, "asymmetry": 0.89}, "Br1": {"Vzz_1e21_V_per_m2": 70.7, "asymmetry": 0.04, "Vzz_axis": "towards a neighbouring C", "isotope": "79Br", "quadrupole_coupling_size_MHz": 528, "highest_NQR_line_MHz": 264}, "Br2": {"Vzz_1e21_V_per_m2": 48.0, "asymmetry": 0.01, "Vzz_axis": "towards a neighbouring Se", "isotope": "79Br", "quadrupole_coupling_size_MHz": 358, "highest_NQR_line_MHz": 179}}}, "ground_state": {"method": "r²SCAN+rVV10", "program": "dft", "energy_above_hull_meV_per_atom": 65, "magnetic_order": "none"}, "notes_on_the_results": {"notes": ["By Löwdin's projections, Br1's p orbital along the axis of Vzz holds 1.24 electrons, and the two across it 1.96 each on average; Br2's p orbital along the axis of Vzz holds 1.49 electrons, and the two across it 1.95 each on average. These counts move charge from anions to cations, so they compare only between sites with like neighbours, and to about 0.03 electron. In our tests such counts followed large changes of a gradient, but not always those of about 10%.", "Where the asymmetry is near 1, Vzz's sign and axis say little."]}, "run_times": {"this_property": ["r²SCAN+rVV10 single point with electric field gradients (62 atoms, 72 k-points): 37 s on 16 vCPUs (Intel Xeon).", "r²SCAN+rVV10 single point (62 atoms, 72 k-points): 42 s on 16 vCPUs (AMD EPYC).", "Together these used 21 vCPU-minutes."]}}